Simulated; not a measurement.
{"material": "amorphous B₆₂Ca₂₁Si₁₇ oxynitride with 32% N", "nominal_atomic_percent": {"B": 27.24, "Ca": 9.23, "N": 17.94, "O": 38.12, "Si": 7.47}, "how_its_cells_were_made": "The learned potential PET-MAD-S 1.6 cooled 6 melts of about 99 atoms (starting temperature 2900 to 3600 K) at 79 to 100 K/ps, with its pressure corrected to DFT's, to 45% of their starting temperature, and then to 300 K in a few ps. VASP, in r²SCAN+rVV10 without spin, then relaxed each glass's atoms and volume at 0 K. Springs kept the hot anions from pairing. So fast a quench leaves more disorder than a real glass has, and the composition may really crystallise or unmix.", "caution": "Some of these results are doubtful; see the notes after them.", "cells": 6, "density": {"method": "The volume that VASP's r²SCAN+rVV10 gave after the learned potential's quench.", "known_error": "It was 4% from the measured density (root mean square) in 45 oxide glasses and dense films.", "g_per_cm3": 2.43}, "thermal_conductivity": {"method": "Calculated by the harmonic theory of Allen and Feldman, in r²SCAN+rVV10 without spin, by our plane-wave PAW DFT code. That relaxed each cell's atoms again at its volume, to 0.003 eV/Å, and found its force constants by perturbation theory, at 500 eV and Γ. They were interpolated to 4×4×4 wavevectors, with the long-ranged forces of the Born charges. A mode's diffusivity sums its couplings to the others by the heat flux, and we gave that sum's delta function a Gaussian's standard deviation of 1.8 to 1.9 meV, which is four spacings of the lower half of the modes. The modes have Bose–Einstein statistics, and the structure is frozen at every temperature. Anharmonicity, the long free paths of sound waves, any electrons' heat and a film's interfaces are left out.", "known_error": "It usually reads low, and it failed its check on films. For about 55 bulk oxide glasses at room temperature, it gave a median 0.8 of the measured value, and 0.65 to 1.1 for eight in ten. About a quarter of those were measured as diffusivities, which we multiplied by our own heat capacities. For 19 oxide and nitride films the median was 0.8 too, but that range was 0.5 to 1.6, and it predicted the changes between one laboratory's films no better than assuming none. In–Zn and In–Ga–Zn oxides read 0.45 to 0.75, and no oxide of Hf or Zr could be checked. Other temperatures are nearly unchecked, and the cold values can be much lower still, as Si₃N₄'s was at 100 K.", "numerical_tests": "In tests on three to fourteen oxide cells each, other k-points, a higher cutoff or HSE06 moved the value at 300 K by under 2%. Twice the atoms moved Al₂O₃'s by 2%, and SiO₂'s by −1 ± 8%. VASP's force constants, with our own sum, agreed within 3% in two cells.", "cautions": ["Some of these results are doubtful; see the notes after them."], "at_300_k_w_per_m_k": 0.746, "its_standard_error_over_the_cells": 0.02, "by_cell_at_300_k_w_per_m_k": {"1": 0.756, "2": 0.79, "3": 0.749, "4": 0.706, "5": 0.775, "6": 0.698}, "thermal_diffusivity_at_300_k_mm2_per_s": 0.383, "by_temperature_w_per_m_k": {"100 K": 0.372, "150 K": 0.509, "200 K": 0.608, "250 K": 0.684, "300 K": 0.746, "400 K": 0.837, "500 K": 0.9, "600 K": 0.943}, "notes_on_the_results": {"cautions": ["In cell 6, some interpolated modes away from Γ are imaginary, and are left out."]}}, "minimum_thermal_conductivity": {"method": "Cahill and Pohl's formula, for comparison, with the speeds of sound from Voigt's averages of VASP's r²SCAN+rVV10 elastic constants. For those a learned potential proposed how the ions follow a strain.", "known_error": "For about 75 oxides and nitrides, the value at 300 K was a median 1.0 times the measured one, and 0.7 to 1.6 for eight in ten. Such cells' Young's moduli average about a fifth under the measured ones, so the speeds are probably a tenth low.", "longitudinal_and_transverse_speeds_km_per_s": [6.25, 3.42], "at_300_k_w_per_m_k": 1.2, "at_high_temperature_w_per_m_k": 1.4}, "thermodynamics": {"method": "Our harmonic sums over the same r²SCAN+rVV10 modes of our DFT code, at constant volume.", "known_error": "They weren't checked against measurements. They leave out anharmonicity, expansion, the glass transition and the configurational entropy.", "heat_capacity_j_per_g_k": {"100 K": 0.292, "150 K": 0.449, "200 K": 0.584, "250 K": 0.7, "300 K": 0.801, "400 K": 0.96, "500 K": 1.07, "600 K": 1.16}, "vibrational_entropy_at_300_k_j_per_k_and_mole_of_atoms": 13.2, "zero_point_energy_mev_per_atom": 116.0}, "vibrations": {"method": "Our sums over the same harmonic r²SCAN+rVV10 modes and Allen–Feldman diffusivities of our DFT code, with the cells pooled. A participation ratio is 1 where all atoms share a mode's energy equally.", "known_error": "They weren't checked against measurements. In four cells of various glasses, VASP's wavenumbers agreed within about 5 cm⁻¹ (root mean square). So small a cell describes the lowest band poorly, and overstates a localised mode's participation ratio.", "columns": ["per cent of the modes", "their mean diffusivity in mm²/s", "per cent of the conductivity at 300 K", "their mean participation ratio at Γ", "per cent of the infrared intensity at Γ, by the Born charges of every cell"], "by_wavenumber_per_cm": {"0 to 100": [5.1, 0.745, 17.7, 0.31, 0.3], "100 to 200": [12.7, 0.521, 29.7, 0.32, 1.4], "200 to 300": [11.7, 0.399, 19.4, 0.33, 2.9], "300 to 400": [9.2, 0.327, 11.3, 0.36, 2.8], "400 to 500": [8.1, 0.261, 6.8, 0.36, 2.7], "500 to 600": [7.5, 0.239, 4.9, 0.32, 2.9], "600 to 700": [8.0, 0.193, 3.4, 0.26, 2.8], "700 to 800": [6.9, 0.197, 2.4, 0.26, 4.3], "800 to 900": [4.2, 0.256, 1.5, 0.25, 6.1], "900 to 1000": [4.9, 0.198, 1.0, 0.21, 7.4], "1000 to 1100": [4.8, 0.183, 0.7, 0.19, 11.3], "1100 to 1200": [4.1, 0.161, 0.4, 0.16, 11.9], "1200 to 1300": [3.9, 0.205, 0.3, 0.15, 14.2], "1300 to 1400": [4.5, 0.226, 0.3, 0.14, 15.7], "1400 to 1500": [3.1, 0.251, 0.2, 0.11, 7.1], "1500 to 1600": [0.6, 0.105, 0.0, 0.03, 1.7], "1700 to 1800": [0.1, 0.067, 0.0, 0.02, 0.7], "1800 to 1900": [0.2, 0.034, 0.0, 0.02, 0.9], "1900 to 2000": [0.5, 0.044, 0.0, 0.02, 2.6]}}, "dielectric_response": {"method": "Perturbation theory in r²SCAN+rVV10 by our DFT code, on a shifted 2×2×2 mesh, with the ions' part from the harmonic modes at Γ. One soft mode can dominate that part in a cell, so these are medians over every cell.", "known_error": "These weren't themselves checked against measurements. In 356 oxide cells both constants were a median 2% above those of a method in VASP, whose static constant erred by about 25% against measured oxides. That one was 1.6 to 1.8 times too high for five of nine films with much La or Zr, and only 0.4 to 0.6 of the four highest measured constants, those of Nb₂O₅, SrTa₂O₆, LaLuO₃ and a bismuth borate.", "electronic_dielectric_constant": 2.86, "static_dielectric_constant": 6.89, "mean_born_charges_e": {"B": 2.08, "Ca": 2.41, "N": -2.0, "O": -1.75, "Si": 3.18}}, "notes_on_the_results": {"caution": ["In these cells, as last relaxed in r²SCAN+rVV10 by our DFT code, boron has only two neighbours within 2 Å at 13 of 163 sites. The learned potential's fast quench often leaves such atoms, which a real glass needn't have. In r²SCAN+rVV10, cells with them typically have a harmonic mode at 1,800 to 2,100 cm⁻¹, which cells without them lack."]}, "run_times": ["r²SCAN+rVV10 relaxation, perturbation theory with a field and Allen–Feldman sums in our DFT code, 6 runs (98 to 102 atoms): 338 to 382 s each on 16 vCPUs (AMD EPYC)."]}